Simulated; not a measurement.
{"formula": "PtGe", "space_group": "Pnma", "property": "relaxed structure and ground state", "method": {"name": "PBE0", "program": "dft", "in_general": "The crystal is relaxed with density functional theory in a plane-wave PAW code, using PBE0, a hybrid functional with a quarter of exact exchange, with spin. DFT starts from a learned potential's guess (PET-MAD or PET-OMat) where that lies near the starting structure, and from the starting structure too where the guess goes far. A few collinear magnetic orders are tried wherever a moment survives, and the relaxation keeps the starting symmetry unless such an order lowers it. All this is at 0 K, for perfectly ordered crystals, without zero-point energy, spin–orbit coupling, a Hubbard U or long-range dispersion forces. Here r²SCAN relaxes each crystal first and searches its magnetic orders. PBE0 then relaxes it again on a coarser k-mesh, and its energy is corrected to the usual mesh by the change that r²SCAN shows between the two. In HSE06, where we tested it, that leaves an error of about 2 meV per atom in an insulator, and up to 20 in a metal. Where both functionals give a crystal no moments and a gap of over 0.15 eV, and r²SCAN shows that the coarser mesh displaces its structure, that is corrected in the same way."}, "notes": ["PBE0 began from r²SCAN's result, and ran on a coarser k-mesh. Its energy is corrected to the usual mesh by the change that r²SCAN shows between the two, which in a metal leaves it uncertain by 5 to 20 meV per atom."], "structure": {"cell": {"a": 5.801, "b": 3.661, "c": 6.124}, "sites": [["Pt", "4c", 0.0033, 0.25, 0.1913], ["Ge", "4c", 0.3147, 0.25, 0.9146]], "relaxed_in": "PBE0", "starting_structure": "a measured one from the Crystallography Open Database", "before_relaxation": {"space_group": "Pnma", "cell": {"a": 5.719, "b": 3.697, "c": 6.084}, "sites": [["Pt", "4c", 0.0005, 0.25, 0.1908], ["Ge", "4c", 0.315, 0.25, 0.91]]}}, "values": {"volume_Å3_per_atom": 16.26, "density_g_per_cm3": 13.67, "formation_energy_eV_per_atom": -0.589, "band_gap_eV": 0.0, "magnetic_order": "none"}, "measured": ["Measured at an unlisted temperature: a = 5.719 Å, b = 3.697 Å and c = 6.084 Å (Graeber et al., Acta Crystallographica B 29, 1991, 1973; COD 2107071). The relaxed volume is 1.1% larger. In the measured cell, the relaxed fractional coordinates put every atom within 0.03 Å of its measured place."], "notes_on_the_results": {"notes": ["Relaxed PtGe: space group Pnma, 8 atoms in the primitive cell, 16.26 Å³ per atom, 13.67 g/cm³", "Neighbours: Pt has 6 Ge at 2.48 to 2.68 Å and 4 Pt (2 at 2.97 and 2 at 2.99 Å). Ge has 6 Pt at 2.48 to 2.68 Å. The shortest Ge–Ge distance is 3.01 Å.", "Formation energy: −0.589 eV per atom, from fcc Pt (space group Fm-3m, ferromagnetic in the lowest state that our search found in PBE0, unlike the real metal) and Ge (space group Fd-3m).", "Magnetism: no moments. No lower state with moments came from a search in r²SCAN, or from a start with high spins in PBE0.", "r²SCAN had relaxed the crystal to 16.42 Å³ per atom.", "Band gap (PBE0): none, so it is a metal."]}, "run_times": {"this_calculation": ["r²SCAN single point, 7 runs (8 atoms): from 7 s (108 k-points) to 44 s (648 k-points) on 4 vCPUs, summing to 2.4 min.", "r²SCAN relaxation, 2 runs (8 atoms): 8 s (300 k-points, 5 steps) and 10 s (648 k-points, 4 steps) on 16 vCPUs (AMD EPYC).", "PBE0 single point, 3 runs (8 atoms, 108 k-points): from 87 s to 2.2 min (spin-polarised) on 16 vCPUs, summing to 5.8 min.", "PBE0 relaxation (8 atoms, 108 k-points, 6 steps): 4.7 min on 16 vCPUs (Intel Xeon).", "Together these used 3.0 vCPU-hours."]}}